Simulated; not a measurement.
{"formula": "Cs4Rb3NaF8", "space_group": "R-3m", "property": "spin–orbit splittings at the band edges", "method": {"name": "r²SCAN with spin–orbit coupling", "program": "dft", "known_error": "In our tests on 11 semiconductors with no atom heavier than tellurium, r²SCAN's split-off energies were typically 5% under the measured ones (in Carrier and Wei, arXiv:cond-mat/0403409), while its gaps are usually too narrow, and its spin splittings have had only one test against measurement (Sakano et al., arXiv:1205.3005)."}, "notes": ["The bands, and so the gap, were made self-consistent with spin–orbit coupling, with no atom moved.", "The crystal has an inversion, which with time reversal keeps every level twofold, so no band's spins are split.", "The remaining notes are on the crystal's structure and ground state.", "The gap of a halide in r²SCAN is typically 25 to 35% too narrow, by our tests."], "structure": {"cell": {"a": 8.076, "c": 19.918}, "sites": [["Cs", "3a", 0, 0, 0], ["Cs", "9e", 0.5, 0, 0], ["Rb", "9d", 0.5, 0, 0.5], ["Na", "3b", 0, 0, 0.5], ["F", "6c", 0, 0, 0.2437], ["F", "18h", 0.1571, 0.8429, 0.5733]], "relaxed_in": "r²SCAN", "starting_structure": "a calculated one from the Alexandria database"}, "values": {"r²SCAN_gap_without_the_coupling_eV": 6.13, "r²SCAN_gap_with_the_coupling_eV": 6.1, "valence_top_at": "Γ", "conduction_bottom_at": "Γ", "valence_spin_splitting_meV": 0, "valence_spin_splitting_coefficient_α_eV_Å": 0, "conduction_spin_splitting_meV": 0, "conduction_spin_splitting_coefficient_α_eV_Å": 0}, "ground_state": {"method": "r²SCAN", "program": "dft", "energy_above_hull_meV_per_atom": 54, "magnetic_order": "none"}, "notes_on_the_results": {"notes": ["Without the coupling, the conduction edge at Γ has three levels within 238 meV. With it, the second pair of levels there lies 237 meV higher than the first, and the third 239 meV higher. The closest fit to one threefold level has a split-off energy of 3.1 meV. That doesn't count as a value, since unrelated levels can fit so small an energy by chance.", "Without the coupling, the valence edge isn't a threefold level that lies clear of the other bands, so it gets no split-off energy."]}, "run_times": {"this_property": ["r²SCAN+SOC single point with band energies (16 atoms, 3×3×3 k-mesh, with a search for the band edges over many further k-points): 11 s on 16 vCPUs (Intel Xeon)."]}}